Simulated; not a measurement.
{"formula": "TiNi3Zn2", "space_group": "P-3m1", "property": "magnetic moments under pressure", "method": {"name": "r²SCAN, from cells of slightly less and more volume with the shape and atoms relaxed, at 0 K", "program": "dft", "known_error": "In our tests of r²SCAN on three strongly magnetic metals, the net moment's fall with pressure was within 12% of the measured one in two of them, but three times too small in YFe₂, and in 29 crystals whose d ln m/d ln V was 1 or more, another meta-GGA found no magnetic order in half, and typically differed by a factor of two in the rest."}, "caution": "The crystal's structure or ground state is in some doubt; see the notes after the results.", "structure": {"cell": {"a": 4.091, "c": 9.986}, "sites": [["Ti", "2d", "1/3", "2/3", 0.1694], ["Ni", "2c", 0, 0, 0.254], ["Ni", "2d", "1/3", "2/3", 0.4165], ["Ni", "2d", "1/3", "2/3", 0.916], ["Zn", "1a", 0, 0, 0], ["Zn", "1b", 0, 0, 0.5], ["Zn", "2d", "1/3", "2/3", 0.6654]], "relaxed_in": "r²SCAN", "starting_structure": "a calculated one from the Alexandria database"}, "values": {"log_moment_slope_with_log_volume": 3.7, "hydrostatic_bulk_modulus_GPa": 172}, "ground_state": {"method": "r²SCAN", "program": "dft", "energy_above_hull_meV_per_atom": 16, "magnetic_order": "ferrimagnetic", "kind_of_order_is_decided_in_this_method": false}, "notes_on_the_results": {"notes": ["With 2% less and more volume (steps of 0.02 in ln V), and the shape and atoms relaxed, in the same magnetic order, the pressure changes by +3.61 and −3.29 GPa, which is a bulk modulus of 172 GPa. Each 1% of volume changes a by 0.33% and c by 0.34%.", "The integral of the spin density's size, which is 0.12 μB per atom, changes by −7.39% when squeezed and by +7.43% when stretched, so d ln m/d ln V is 3.70. The net moment changes by −0.001 and 0.000 μB per formula unit.", "The remaining notes are on the crystal's structure and ground state.", "DFT often gives a metal weak moments that the real one lacks, so this one's may not be real."]}, "run_times": {"this_property": ["r²SCAN relaxation in a fixed cell, 5 runs (12 atoms, 576 k-points, spin-polarised): from 28 s (3 steps) to 34 s (2 steps) on 16 vCPUs (AMD EPYC), summing to 2.6 min."]}}